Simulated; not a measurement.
{"material": "amorphous Zr₄₇La₂₈Y₂₅ oxide", "nominal_atomic_percent": {"La": 10.24, "O": 63.44, "Y": 9.14, "Zr": 17.18}, "how_its_cells_were_made": "The learned potential PET-MAD-S 1.6 cooled 6 melts of about 103 atoms (starting temperature 3800 to 4500 K) at 84 to 98 K/ps, with its pressure corrected to DFT's, to 45% of their starting temperature, and then to 300 K in a few ps. VASP, in r²SCAN+rVV10 without spin, then relaxed each glass's atoms and volume at 0 K. Springs kept the hot anions from pairing. So fast a quench leaves more disorder than a real glass has, and the composition may really crystallise or unmix.", "cells": 6, "density": {"method": "The volume that VASP's r²SCAN+rVV10 gave after the learned potential's quench.", "known_error": "It was 4% from the measured density (root mean square) in 45 oxide glasses and dense films.", "g_per_cm3": 5.68}, "thermal_conductivity": {"method": "Calculated by the harmonic theory of Allen and Feldman, in r²SCAN+rVV10 without spin, by our plane-wave PAW DFT code. That relaxed each cell's atoms again at its volume, to 0.003 eV/Å, and found its force constants by perturbation theory, at 500 eV and Γ. They were interpolated to 4×4×4 wavevectors, with the long-ranged forces of the Born charges. A mode's diffusivity sums its couplings to the others by the heat flux, and we gave that sum's delta function a Gaussian's standard deviation of 0.96 to 1 meV, which is four spacings of the lower half of the modes. The modes have Bose–Einstein statistics, and the structure is frozen at every temperature. Anharmonicity, the long free paths of sound waves, any electrons' heat and a film's interfaces are left out.", "known_error": "It usually reads low, and it failed its check on films. For about 55 bulk oxide glasses at room temperature, it gave a median 0.8 of the measured value, and 0.65 to 1.1 for eight in ten. About a quarter of those were measured as diffusivities, which we multiplied by our own heat capacities. For 19 oxide and nitride films the median was 0.8 too, but that range was 0.5 to 1.6, and it predicted the changes between one laboratory's films no better than assuming none. In–Zn and In–Ga–Zn oxides read 0.45 to 0.75, and no oxide of Hf or Zr could be checked. Other temperatures are nearly unchecked, and the cold values can be much lower still, as Si₃N₄'s was at 100 K.", "numerical_tests": "In tests on three to fourteen oxide cells each, other k-points, a higher cutoff or HSE06 moved the value at 300 K by under 2%. Twice the atoms moved Al₂O₃'s by 2%, and SiO₂'s by −1 ± 8%. VASP's force constants, with our own sum, agreed within 3% in two cells.", "cautions": ["Some of these results are doubtful; see the notes after them."], "at_300_k_w_per_m_k": 0.852, "its_standard_error_over_the_cells": 0.007, "by_cell_at_300_k_w_per_m_k": {"1": 0.843, "2": 0.846, "3": 0.843, "4": 0.841, "5": 0.85, "6": 0.887}, "thermal_diffusivity_at_300_k_mm2_per_s": 0.364, "by_temperature_w_per_m_k": {"100 K": 0.436, "150 K": 0.605, "200 K": 0.721, "250 K": 0.799, "300 K": 0.852, "400 K": 0.914, "500 K": 0.947, "600 K": 0.967}, "notes_on_the_results": {"cautions": ["In cell 5, some interpolated modes away from Γ are imaginary, and are left out."]}}, "minimum_thermal_conductivity": {"method": "Cahill and Pohl's formula, for comparison, with the speeds of sound from Voigt's averages of VASP's r²SCAN+rVV10 elastic constants. For those a learned potential proposed how the ions follow a strain.", "known_error": "For about 75 oxides and nitrides, the value at 300 K was a median 1.0 times the measured one, and 0.7 to 1.6 for eight in ten. Such cells' Young's moduli average about a fifth under the measured ones, so the speeds are probably a tenth low.", "longitudinal_and_transverse_speeds_km_per_s": [5.39, 2.76], "at_300_k_w_per_m_k": 0.92, "at_high_temperature_w_per_m_k": 1.0}, "thermodynamics": {"method": "Our harmonic sums over the same r²SCAN+rVV10 modes of our DFT code, at constant volume.", "known_error": "They weren't checked against measurements. They leave out anharmonicity, expansion, the glass transition and the configurational entropy.", "heat_capacity_j_per_g_k": {"100 K": 0.177, "150 K": 0.268, "200 K": 0.334, "250 K": 0.38, "300 K": 0.413, "400 K": 0.452, "500 K": 0.473, "600 K": 0.486}, "vibrational_entropy_at_300_k_j_per_k_and_mole_of_atoms": 21.5, "zero_point_energy_mev_per_atom": 60.6}, "vibrations": {"method": "Our sums over the same harmonic r²SCAN+rVV10 modes and Allen–Feldman diffusivities of our DFT code, with the cells pooled. A participation ratio is 1 where all atoms share a mode's energy equally.", "known_error": "They weren't checked against measurements. In four cells of various glasses, VASP's wavenumbers agreed within about 5 cm⁻¹ (root mean square). So small a cell describes the lowest band poorly, and overstates a localised mode's participation ratio.", "columns": ["per cent of the modes", "their mean diffusivity in mm²/s", "per cent of the conductivity at 300 K", "their mean participation ratio at Γ", "per cent of the infrared intensity at Γ, by the Born charges of every cell"], "by_wavenumber_per_cm": {"0 to 50": [1.8, 0.869, 5.3, 0.16, 0.2], "50 to 100": [7.8, 0.523, 13.8, 0.22, 1.4], "100 to 150": [10.4, 0.447, 15.5, 0.29, 2.7], "150 to 200": [9.7, 0.403, 12.8, 0.37, 5.6], "200 to 250": [9.7, 0.343, 10.5, 0.42, 9.5], "250 to 300": [9.5, 0.299, 8.5, 0.42, 15.1], "300 to 350": [9.1, 0.314, 8.1, 0.4, 18.4], "350 to 400": [8.4, 0.316, 7.1, 0.38, 16.6], "400 to 450": [7.7, 0.304, 5.8, 0.36, 10.9], "450 to 500": [7.3, 0.283, 4.7, 0.32, 8.0], "500 to 550": [5.5, 0.27, 3.1, 0.3, 5.1], "550 to 600": [4.2, 0.275, 2.2, 0.29, 2.9], "600 to 650": [3.2, 0.254, 1.4, 0.27, 1.7], "650 to 700": [3.2, 0.195, 1.0, 0.2, 0.9], "700 to 750": [1.9, 0.087, 0.2, 0.1, 0.7], "750 to 800": [0.6, 0.044, 0.0, 0.04, 0.3]}}, "dielectric_response": {"method": "Perturbation theory in r²SCAN+rVV10 by our DFT code, on a shifted 2×2×2 mesh, with the ions' part from the harmonic modes at Γ. One soft mode can dominate that part in a cell, so these are medians over every cell.", "known_error": "These weren't themselves checked against measurements. In 356 oxide cells both constants were a median 2% above those of a method in VASP, whose static constant erred by about 25% against measured oxides. That one was 1.6 to 1.8 times too high for five of nine films with much La or Zr, and only 0.4 to 0.6 of the four highest measured constants, those of Nb₂O₅, SrTa₂O₆, LaLuO₃ and a bismuth borate.", "electronic_dielectric_constant": 4.38, "static_dielectric_constant": 24.4, "mean_born_charges_e": {"La": 4.19, "O": -2.57, "Y": 3.84, "Zr": 4.95}}, "run_times": ["r²SCAN+rVV10 relaxation, perturbation theory with a field and Allen–Feldman sums in our DFT code, 6 runs (101 to 104 atoms): 600 to 750 s each on 16 vCPUs (AMD EPYC)."]}